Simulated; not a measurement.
{"formula": "NbVF6", "space_group": "P-1", "property": "surface energy and band edges", "of": {"face": "(1 0 1)", "termination": "half a plane of F, with F at 1.42 Å beneath it as cut"}, "method": {"name": "r²SCAN+U (U = 1 eV on V) on a slab, with HSE06 for the band edges that are marked so", "program": "dft", "known_error": "Magnets with a gap are untested, and on ten faces of other crystals ionisation energies were on average 0.8 eV too low in r²SCAN and 0.4 eV off in HSE06, and up to 1.7 and 1.1 too low. No slab in those tests had a U."}, "notes": ["The slab was started in the crystal's magnetic order, and no other was tried at the face.", "The band edges are the crystal's own, and leave out the face's states in the gap.", "The moments are sizes, for each element's outermost atoms, however deep those lie. Each is within a sphere whose radius is about 0.4 of its atom's shortest bond, so a change in that bond at the face changes the value by that alone.", "The cut leaves half of one plane on each side, and a face that ends in a whole plane can have very different values.", "The cut breaks 6.7 V–F (2.06 Å) bonds per nm², for the two new faces together.", "With a U, the d or f electrons at a face may have several states, and no other was sought.", "The slab is bare and stoichiometric. A learned potential (PET-OMat) chose its cut and starting positions, from which r²SCAN+U relaxed it, with its middle held. A reconstruction may have been missed.", "The remaining notes are on the crystal's structure and ground state.", "r²SCAN+U can choose the wrong magnetic order, or give one to a crystal that really has none."], "caution": "The crystal's structure or ground state is in some doubt; see the notes after the results.", "structure": {"cell": {"a": 5.246, "b": 5.26, "c": 5.531, "alpha": 64.7, "beta": 63.33, "gamma": 61.99}, "sites": [["Nb", "1a", 0, 0, 0], ["V", "1h", 0.5, 0.5, 0.5], ["F", "2i", 0.1475, 0.3409, 0.768], ["F", "2i", 0.2276, 0.8491, 0.2682], ["F", "2i", 0.3723, 0.7545, 0.7575]], "relaxed_in": "r²SCAN+U (U = 1 eV on V)", "starting_structure": "a calculated one from the Materials Project", "slab": {"atoms": 40, "thickness_A": 19.4, "surface_cell": {"a": 5.26, "b": 5.66, "gamma": 91.0}}}, "values": {"surface_energy_J_per_m2": 0.43, "ionisation_energy_eV": 4.73, "electron_affinity_eV": 4.18, "ionisation_energy_hse06_eV": 5.57, "electron_affinity_hse06_eV": 3.81, "gap_at_face_eV": 0.35, "filled_surface_states_above_valence_top_eV": 0.19, "tensile_surface_stress_averaged_over_directions_N_per_m": 0.1, "outer_atoms_move_out_from_slab_middle_A": {"F": -0.12}, "moment_within_spheres_of_topmost_atoms_μB": {"Nb": 0.46, "V": 2.21}, "their_moment_within_spheres_in_the_crystal_μB": {"Nb": 0.56, "V": 2.2}}, "ground_state": {"method": "r²SCAN+U", "program": "dft", "energy_above_hull_meV_per_atom": 5, "magnetic_order": "ferromagnetic"}, "notes_on_the_results": {"notes": ["The remaining notes are on the crystal's structure and ground state.", "The crystal's relaxation began in space group R-3 with 8 atoms in the primitive cell, and didn't keep that symmetry.", "The crystal has moments on Nb, which has no U, and in our tests on such compounds the gap in r²SCAN+U was typically a third of HSE06's."]}, "run_times": {"this_property": ["The learned potential PET-OMat, first guess at the structure, which DFT may not use (8 atoms): 11 s on 4 vCPUs (AMD EPYC).", "The learned potential PET-OMat, screening and relaxations of candidate slabs, 3 runs (at most 96 atoms): from 60 s (1 face) to 6.8 min (12 faces) on 16 vCPUs (AMD EPYC), summing to 9.0 min.", "r²SCAN+U relaxation in a fixed cell, 6 runs (20 k-points, spin-polarised, cell with vacuum): from 41 s (24 atoms, 7 steps) to 71 s (40 atoms, 7 steps) on 16 vCPUs (AMD EPYC), summing to 5.5 min.", "r²SCAN+U single point, 12 runs (spin-polarised): from 13 s (24 atoms, 9 k-points, cell with vacuum) to 95 s (40 atoms, 36 k-points, cell with vacuum) on 16 vCPUs, summing to 7.5 min.", "r²SCAN+U single point with band energies, 4 runs (spin-polarised): from 10 s (8 atoms, 180 k-points, bands at 1 k-point) to 1.9 min (40 atoms, 36 k-points, bands at 38 k-points, cell with vacuum) on 16 vCPUs (AMD EPYC), summing to 5.1 min.", "r²SCAN+U single point with band energies (8 atoms, 4×4×4 k-mesh, bands at 1 k-point, spin-polarised): 15 s on 4 vCPUs (AMD EPYC).", "HSE06 single point with band energies (8 atoms, 4×4×4 k-mesh, bands at 5 k-points, spin-polarised): 36 s on 16 vCPUs (AMD EPYC).", "HSE06 single point, 3 runs (24 atoms, spin-polarised, cell with vacuum): from 13 min to 17 min (both of those: 12 k-points) on 16 vCPUs (AMD EPYC), summing to 47 min.", "Together these used 20 vCPU-hours.", "These runs were for 3 cuts of its faces together."]}}